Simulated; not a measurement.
{"formula": "Rh5Ir4", "space_group": "I4/mmm", "property": "electric field gradients and quadrupole couplings", "method": {"name": "r²SCAN", "program": "dft", "known_error": "These runs use's own PAW data, which differ from the ground state's."}, "notes": ["The gradients are for atoms at rest. Vzz is the tensor's principal value of largest size. A coupling is the size of eQVzz/h, for the isotope's tabulated quadrupole moment Q (Stone, IAEA, INDC(NDS)-0833, 2021). A site's number counts its element's sites in the structure's order.", "Spin–orbit coupling is left out, which can move the gradients at and beside Ir. In our tests it moved some heavy elements' by next to nothing, and Bi's in Bi₂Se₃ by over half."], "caution": "Some of these results are doubtful; see the notes after them.", "structure": {"cell": {"a": 8.104, "c": 3.819}, "sites": [["Rh", "2a", 0, 0, 0], ["Rh", "8h", 0.3326, 0.3326, 0], ["Ir", "8i", 0.3357, 0, 0]], "relaxed_in": "r²SCAN", "starting_structure": "a calculated one from the Alexandria database"}, "values": {"sites": {"Rh1": {"Vzz_1e21_V_per_m2": 0.73, "asymmetry": 0.0}, "Rh2": {"Vzz_1e21_V_per_m2": 0.41, "asymmetry": 0.42}, "Ir": {"Vzz_1e21_V_per_m2": -0.73, "asymmetry": 0.42, "Vzz_axis": "at right angles to c (along its bonds to Ir and Rh)", "isotope": "191Ir", "quadrupole_coupling_size_MHz": 14.5, "highest_NQR_line_MHz": 7.45}}}, "ground_state": {"method": "r²SCAN", "program": "dft", "energy_above_hull_meV_per_atom": 5, "magnetic_order": "none"}, "notes_on_the_results": {"notes": ["By Löwdin's projections in the DFT code, Ir's d orbitals hold 7.82 electrons, and dxy + dx²−y² − (dxz + dyz)/2 − dz² is 0.00, with z along the axis of Vzz. These counts move charge from anions to cations, so they compare only between sites with like neighbours, and to about 0.03 electron. A positive imbalance makes Vzz more positive, but uneven p orbitals, which aren't counted, often outweigh it.", "The gradient at Ir is less sure than the known error says.", "At Rh1 and Rh2, a coarser mesh of k-points may change the gradient by up to a quarter, or by 0.04 × 10²¹ V/m² where it is small."]}, "run_times": {"this_property": ["r²SCAN single point with electric field gradients (9 atoms, 3,000 k-points): 56 s on 4 vCPUs (Intel Xeon).", "r²SCAN single point with electric field gradients on a coarser k-mesh as a check (9 atoms, 1,536 k-points): 38 s on 4 vCPUs (Intel Xeon).", "r²SCAN single point (9 atoms, 648 k-points): 27 s on 4 vCPUs (AMD EPYC).", "Together these used 8.1 vCPU-minutes."]}}